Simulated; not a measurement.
{"formula": "Cs2RbI3", "space_group": "P-3m1", "property": "orbital make-up of the electronic states", "method": {"name": "r²SCAN+rVV10, with Löwdin's projections of the states", "program": "our DFT code", "known_error": "In our tests on 61 crystals, our DFT code and VASP agreed within 0.05 eV on a centre and 1 point on a share nine times in ten, but another choice of orbitals often changes a share by 10 to 60% of itself, and typically moves a centre by 0.1 eV, or by 0.3 for an early metal's d and 0.7 for a metal's p."}, "notes": ["Our DFT code projects the states on free atoms' orbitals, made orthogonal by Löwdin's method, and our own script averages over energy, so counts and shares are approximate.", "A shell's centre is the mean energy of the middle 80% of its filled states, over all its element's atoms, and its marks are the means around their 10% and 90% points. Its count includes its share of the bonds, so a formally empty shell has one too.", "Energies are from the valence-band top, and states are counted down to −17 eV. A shell may have gaps between its marks, so its centre is a mean and needn't be a level. Weight in a distant band can pull a mark far out, and the centre too.", "The shares of the highest filled and the lowest empty state are means over any states that are degenerate with them. Those within 0.3 eV can differ, since a flatter band nearby can outweigh that state.", "The empty d shell of Cs isn't projected on, so the other atoms' shares take in part of that weight.", "These states are calculated without spin–orbit coupling, which would split Cs 5p, I 5p and Rb 4p.", "The remaining notes are on the crystal's structure and ground state.", "The gap of a halide in r²SCAN+rVV10 is typically 25 to 35% too narrow, by our tests.", "With spin–orbit coupling a gap in r²SCAN+rVV10 is usually too narrow, so it needn't be nearer the real one than the gap without."], "caution": "Some of these results are doubtful; see the notes after them.", "values": {"filled_shells": {"Cs 5p": {"electrons_per_atom": 6.0, "centre_eV": -6.85, "lower_mark_eV": -6.9, "upper_mark_eV": -6.8}, "Rb 4p": {"electrons_per_atom": 6.0, "centre_eV": -9.35, "lower_mark_eV": -9.5, "upper_mark_eV": -9.3}, "I 5p": {"electrons_per_atom": 5.8, "centre_eV": -0.37, "lower_mark_eV": -0.7, "upper_mark_eV": -0.1}}, "shares_within_0.3_eV_of_the_valence_band_top_percent": {"I 5p": 97, "the rest": 3}, "shares_within_0.3_eV_of_the_conduction_band_bottom_percent": {"I 5p": 2, "the rest": 98}, "shares_of_the_highest_filled_state_percent": {"I 5p": 98, "the rest": 2}, "shares_of_the_lowest_empty_state_percent": {"the rest": 100}}, "structure": {"cell": {"a": 5.327, "c": 13.129}, "sites": [["Cs", "2d", "1/3", "2/3", 0.3269], ["Rb", "1a", 0, 0, 0], ["I", "1b", 0, 0, 0.5], ["I", "2d", "1/3", "2/3", 0.8465]], "relaxed_in": "r²SCAN+rVV10", "starting_structure": "a calculated one from the Open Quantum Materials Database"}, "ground_state": {"method": "r²SCAN+rVV10", "program": "our DFT code", "energy_above_hull_meV_per_atom": 29, "magnetic_order": "none"}, "notes_on_the_results": {"notes": ["The highest energy at which Cs 5p holds most of the states is −6.72 eV, and the next band begins 5.75 eV above that. The highest energy at which Rb 4p holds most of the states is −9.22 eV, and the next band begins 2.20 eV above that.", "The rest of the states lies in shells that aren't named, such as most elements' outer s, or in no orbital, as between the atoms. At the conduction-band bottom it is so large that the named shells are a poor description. Most metals' empty p shells aren't projected on, so their neighbours' counts and shares take in part of that weight."]}, "run_times": {"this_property": ["Our DFT code, r²SCAN+rVV10 single point with density of states (6 atoms, 108 k-points, 720-point k-mesh for the density of states): 14 s on 16 vCPUs (Intel Xeon)."]}}